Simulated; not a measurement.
{"formula": "Mg2MnTi2S6", "space_group": "C2/m", "property": "electric field gradients and quadrupole couplings", "method": {"name": "r²SCAN", "program": "dft", "known_error": "In our tests on 74 crystals, none a known magnet or with a U, 83 quadrupole couplings lay typically 10% from the measured ones, but small ones can be far off, and in four salts with nearly degenerate d orbitals Fe's Mössbauer splittings were mostly 1.6 to 3 times too large."}, "notes": ["The gradients are for atoms at rest. Vzz is the tensor's principal value of largest size. A coupling is the size of eQVzz/h, for the isotope's tabulated quadrupole moment Q (Stone, IAEA, INDC(NDS)-0833, 2021). A site's number counts its element's sites in the structure's order.", "The gradients are those of the magnetic state, whose order, uneven filling of the orbitals or slight distortion can give a site a gradient or an asymmetry that the structure's symmetry forbids. Where it makes a site's atoms differ, the largest is given. An NQR line leaves out the hyperfine field of that order, which would split it.", "The remaining notes are on the crystal's structure and ground state.", "Without a U, r²SCAN can turn an insulating sulfide or selenide with moments into a metal, as r²SCAN did GaV₄S₈ in our tests, though most such metals had no gap in HSE06 either.", "r²SCAN can give a metal moments that are too large, or that the real one lacks, and can choose the wrong order."], "caution": "Some of these results are doubtful; see the notes after them.", "structure": {"cell": {"a": 6.144, "b": 10.766, "c": 6.338, "beta": 108.13}, "sites": [["Mg", "4g", 0, 0.1684, 0], ["Mn", "2c", 0, 0, 0.5], ["Ti", "4h", 0, 0.3446, 0.5], ["S", "4i", 0.2551, 0, 0.2542], ["S", "8j", 0.2429, 0.1749, 0.7361]], "relaxed_in": "r²SCAN", "starting_structure": "a calculated one from the Alexandria database"}, "values": {"sites": {"Mg": {"Vzz_1e21_V_per_m2": -0.12, "asymmetry": 0.45, "isotope": "25Mg", "quadrupole_coupling_size_MHz": 0.578, "highest_NQR_line_MHz": 0.167}, "Mn": {"Vzz_1e21_V_per_m2": -2.06, "asymmetry": 0.21, "Vzz_axis": "towards a neighbouring S", "isotope": "55Mn", "quadrupole_coupling_size_MHz": 16.5, "highest_NQR_line_MHz": 4.89}, "Ti": {"Vzz_1e21_V_per_m2": -2.76, "asymmetry": 0.94, "isotope": "49Ti", "quadrupole_coupling_size_MHz": 16.5, "highest_NQR_line_MHz": 3.2}, "S1": {"Vzz_1e21_V_per_m2": 0.73, "asymmetry": 0.72, "isotope": "33S", "quadrupole_coupling_size_MHz": 1.23, "highest_NQR_line_MHz": 0.663}, "S2": {"Vzz_1e21_V_per_m2": 1.1, "asymmetry": 0.69, "isotope": "33S", "quadrupole_coupling_size_MHz": 1.85, "highest_NQR_line_MHz": 0.995}}}, "ground_state": {"method": "r²SCAN", "program": "dft", "energy_above_hull_meV_per_atom": 78, "magnetic_order": "antiferromagnetic", "kind_of_order_is_decided_in_this_method": false}, "notes_on_the_results": {"notes": ["By Löwdin's projections, Mn's d orbitals hold 5.40 electrons, and dxy + dx²−y² − (dxz + dyz)/2 − dz² is −0.04, with z along the axis of Vzz. These counts move charge from anions to cations, so they compare only between sites with like neighbours, and to about 0.03 electron. A positive imbalance makes Vzz more positive, but uneven p orbitals, which aren't counted, often outweigh it.", "At Mg, Ti, S1 and S2, a coarser mesh of k-points may change the gradient by up to a quarter, or by 0.04 × 10²¹ V/m² where it is small.", "Where the asymmetry is near 1, Vzz's sign and axis say little.", "The remaining notes are on the crystal's structure and ground state.", "The magnetic order is undecided, since the lowest states are too close to rank with confidence."]}, "run_times": {"this_property": ["r²SCAN single point with electric field gradients, 2 runs (22 atoms, spin-polarised): 89 s (240 k-points) and 99 s (540 k-points) on 16 vCPUs (AMD EPYC).", "r²SCAN single point (22 atoms, 256 k-points, spin-polarised): 1.8 min on 16 vCPUs (AMD EPYC).", "Together these used 78 vCPU-minutes."]}}